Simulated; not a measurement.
{"formula": "Y2Ti2O5Te2", "space_group": "I4/mmm", "property": "phonon spectrum", "method": {"name": "harmonic phonons by finite displacements in r²SCAN+rVV10", "program": "The DFT code for the forces and phonopy 4.13 for the interpolation, with our own scripts for the force constants and sums", "known_error": "In our tests on crystals that r²SCAN makes metals without moments, the entropy at 298 K was typically 2% from the measured one and at worst 13% too low (13 crystals), the highest optical frequency at Γ, without any longitudinal shift, typically 4% and at worst 14% (14), and the zone's boundary wasn't tested."}, "notes": ["The force constants are from frozen waves at 4 distinct wavevectors, on a superlattice that is at least 7 Å across. The softest waves were calculated again with more k-points.", "The electrons are smeared by 0.15 eV, which weakens any anomaly that comes from the Fermi surface.", "The sums over the modes are given whether or not the crystal survives to each temperature, and leave out anharmonicity, thermal expansion and the electrons' part.", "The k-points can move a metal's low modes far: in our tests a denser mesh raised one by half in one metal, and made a large imaginary one real in another.", "An instability that the Fermi surface causes between the calculated wavevectors could be missed, as could a weak one to a uniform strain.", "The Debye temperature is that of a Debye spectrum with the same mean frequency, and can lie far from the usual one, which rests on the sound waves.", "Wavevectors q are in the reciprocal axes of the conventional cell.", "The values leave out spin–orbit coupling."], "caution": "Some of these results are doubtful; see the notes after them.", "structure": {"cell": {"a": 3.832, "c": 26.764}, "sites": [["Y", "4e", 0, 0, 0.3633], ["Ti", "4e", 0, 0, 0.0671], ["O", "2a", 0, 0, 0], ["O", "8g", 0, 0.5, 0.0836], ["Te", "4e", 0, 0, 0.1928]], "relaxed_in": "r²SCAN+rVV10", "starting_structure": "a calculated one from the Alexandria database"}, "values": {"has_imaginary_modes": false, "highest_frequency_cm-1": 797, "optical_frequencies_at_gamma_cm-1": [38, 38, 77, 109, 115, 115, 127, 127, 159, 173, 173, 180, 180, 194, 208, 208, 266, 266, 267, 267, 286, 297, 341, 388, 494, 494, 496, 496, 534, 747], "frequencies_at_zone_boundary_cm-1": {"q = (0, 0, 1)": [21, 21, 28, 31, 31, 68, 112, 116, 116, 125, 125, 162, 174, 174, 180, 180, 192, 208, 208, 265, 265, 267, 267, 286, 297, 340, 402, 493, 493, 496, 496, 530, 756], "q = (1/2, 0, 1/2)": [69, 82, 86, 95, 96, 96, 120, 132, 148, 150, 152, 159, 159, 171, 200, 202, 230, 319, 319, 325, 331, 337, 347, 392, 393, 425, 429, 456, 460, 475, 555, 642, 782], "q = (1/2, 1/2, 0)": [98, 104, 109, 109, 114, 114, 138, 138, 152, 152, 182, 183, 183, 191, 191, 214, 214, 321, 322, 340, 342, 403, 403, 416, 416, 427, 453, 458, 510, 511, 603, 721, 797]}, "dispersion_cm-1": {"(ζ, 0, 0)": {"ζ = 0": [0, 0, 0, 38, 38, 77, 109, 115, 115, 127, 127, 159, 173, 173, 180, 180, 194, 208, 208, 266, 266, 267, 267, 286, 297, 341, 388, 494, 494, 496, 496, 534, 747], "ζ = 1/2*": [70, 78, 92, 92, 96, 96, 120, 132, 148, 150, 152, 159, 159, 171, 200, 202, 230, 319, 319, 325, 330, 338, 347, 392, 393, 425, 429, 456, 459, 475, 555, 642, 782], "ζ = 1": [21, 21, 28, 31, 31, 68, 112, 116, 116, 125, 125, 162, 174, 174, 180, 180, 192, 208, 208, 265, 265, 267, 267, 286, 297, 340, 402, 493, 493, 496, 496, 530, 756]}, "(ζ, ζ, 0)": {"ζ = 0": [0, 0, 0, 38, 38, 77, 109, 115, 115, 127, 127, 159, 173, 173, 180, 180, 194, 208, 208, 266, 266, 267, 267, 286, 297, 341, 388, 494, 494, 496, 496, 534, 747], "ζ = 1/4*": [66, 69, 80, 84, 88, 108, 123, 132, 145, 156, 157, 178, 181, 184, 197, 271, 271, 302, 304, 304, 315, 327, 340, 346, 358, 433, 436, 463, 472, 478, 553, 618, 768], "ζ = 1/2": [98, 104, 109, 109, 114, 114, 138, 138, 152, 152, 182, 183, 183, 191, 191, 214, 214, 321, 322, 340, 342, 403, 403, 416, 416, 427, 453, 458, 510, 511, 603, 721, 797]}, "(0, 0, ζ)": {"ζ = 0": [0, 0, 0, 38, 38, 77, 109, 115, 115, 127, 127, 159, 173, 173, 180, 180, 194, 208, 208, 266, 266, 267, 267, 286, 297, 341, 388, 494, 494, 496, 496, 534, 747], "ζ = 1/2*": [13, 13, 19, 36, 36, 73, 111, 115, 115, 126, 126, 160, 173, 173, 180, 180, 193, 208, 208, 266, 266, 267, 267, 286, 297, 341, 395, 494, 494, 496, 496, 532, 752], "ζ = 1": [21, 21, 28, 31, 31, 68, 112, 116, 116, 125, 125, 162, 174, 174, 180, 180, 192, 208, 208, 265, 265, 267, 267, 286, 297, 340, 402, 493, 493, 496, 496, 530, 756]}}, "density_of_states": {"bin_width_cm-1": 40, "percent_of_modes": [1, 6, 11, 13, 13, 4, 4, 9, 9, 5, 3, 8, 4, 2, 2, 1, 1, 0, 0, 3]}, "mean_frequency_cm-1": 280, "mean_frequency_by_element_cm-1": {"Y": 162, "Ti": 296, "O": 391, "Te": 106}, "debye_temperature_of_the_mean_frequency_K": 537, "widest_gap_cm-1": 26, "branch_groups": [{"branches": 32, "range_cm-1": [0, 721], "kinetic_energy_percent": {"O": 44, "Te": 19, "Y": 19, "Ti": 19}}, {"branches": 1, "range_cm-1": [747, 797], "kinetic_energy_percent": {"O": 95}}], "zero_point_energy_meV_per_atom": 52.1, "vibrational_free_energy_meV_per_atom": {"50 K": 52, "100 K": 49, "200 K": 36, "298 K": 14, "600 K": -91, "1000 K": -288}, "vibrational_entropy_J_per_K_mol_atoms": {"50 K": 2.3, "100 K": 7.5, "200 K": 17.4, "298 K": 25.1, "600 K": 40.9, "1000 K": 53.2}, "isochoric_heat_capacity_J_per_K_mol_atoms": {"50 K": 4.6, "100 K": 10.7, "200 K": 17.7, "298 K": 20.9, "600 K": 23.7, "1000 K": 24.5}, "isochoric_specific_heat_at_298_K_J_per_g_K": 0.377, "mean_on_site_force_constant_N_per_m": {"Y": 161, "Ti": 302, "O": 169, "Te": 96}, "rms_displacement_along_one_axis_at_298_K_Å": null, "rms_displacement_along_one_axis_at_0_K_Å": null, "rms_displacement_by_axis_at_298_K_Å": null}, "ground_state": {"method": "r²SCAN+rVV10", "program": "dft", "energy_above_hull_meV_per_atom": 56, "magnetic_order": "none"}, "notes_on_the_results": {"notes": ["No mode is imaginary at the wavevectors that were calculated. Between them the interpolation dips to 20i cm⁻¹ in a few modes, which is probably its own error. Calculated directly at q = (1/8, 1/8, 1), where it gave 19i, the lowest mode is 36 cm⁻¹.", "The zone's boundary is listed only where a wave doubles the cell. The softest mode there has 39% of its kinetic energy on Te, 30% on Y, 17% on Ti and 14% on O, and moves the atoms mostly perpendicular to c.", "The displacements are unsettled and may be far off, and the sums at 50 to 200 K are less sure than the rest, since they rest on the longest waves, which the interpolation makes too soft.", "It's calculated as a metal, without LO–TO splitting, so if the real crystal has a gap, the top of each band of modes may be too low.", "The dispersion's lines are in the reciprocal axes of the conventional cell, and run from Γ up to the wave that doubles the primitive cell. A point with * is interpolated, which is least sure for the lowest branches, and can make a real mode imaginary. On a superlattice under 10 Å across, a low mode with * can be off by half or more, as one was in our test of HfVGe. Here the interpolation may well make the lowest modes too soft.", "The remaining notes are on the crystal's structure and ground state.", "The ground state's bands, in r²SCAN+rVV10, touch or overlap only slightly, and that functional can close a real gap."]}, "run_times": {"this_property": ["r²SCAN+rVV10 single point, 2 runs (11 atoms): 20 s (392 k-points) and 33 s (384 k-points) on 4 vCPUs (AMD EPYC).", "r²SCAN+rVV10 single point, 44 runs: from 13 s (11 atoms, 1,024 k-points) to 3.9 min (88 atoms, 48 k-points) on 16 vCPUs (AMD EPYC), summing to 49 min.", "phonopy, phonon spectrum and thermal properties from given force constants (11 atoms): 2 s on 4 vCPUs (AMD EPYC).", "phonopy, phonon density of states from given force constants (11 atoms): 2 s on 4 vCPUs (AMD EPYC).", "phonopy, phonon dispersion from given force constants (11 atoms): 2 s on 4 vCPUs (AMD EPYC).", "Together these used 13 vCPU-hours."]}}